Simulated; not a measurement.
{"formula": "Mg3Nb2O8", "space_group": "C2/m", "property": "Seebeck coefficient against doping and temperature", "of": {"carriers": "electrons"}, "method": {"name": "Boltzmann equation at a constant relaxation time, on r²SCAN's bands with spin–orbit coupling", "program": "The DFT code and BoltzTraP2 26.3.1", "known_error": "In our only tests with gaps over 1 eV in r²SCAN, on three oxides and TiCoSb, whose gaps reach 2.2 eV, it fell short of all 14 measured coefficients, typically by a third."}, "notes": ["BoltzTraP2 interpolated the bands from 297 k-points that symmetry leaves distinct, and misses further points near the edges by about 1 meV.", "Each mass is that of one parabolic band with as many electrons and the same conductivity or Seebeck coefficient.", "The values without an axis are for grains of all orientations side by side. In so low a symmetry the axes are the conductivity's principal ones, which are found anew at each doping and temperature.", "While one sign of carrier conducts, the coefficient depends on how the relaxation time changes with energy, and not on its length. The second set of values has scattering in proportion to the density of states, which in doped crystals missed measurements by more, nearly always falling short, and sometimes had the wrong sign.", "Doping only moves the Fermi level in the static crystal's bands, which is crude at 10²¹ per cm³. Phonon drag and polarons are left out, and whether the crystal can be so doped or so heated isn't calculated.", "The remaining notes are on the crystal's structure and ground state.", "In a wide-gap oxide of Ti, V, Nb, Ta, Mo or W, the gap in r²SCAN is typically 0 to 15% below the measured edge of absorption, by our tests."], "caution": "Some of these results are doubtful; see the notes after them.", "structure": {"cell": {"a": 10.475, "b": 6.077, "c": 5.173, "beta": 111.57}, "sites": [["Mg", "2a", 0, 0, 0], ["Mg", "4h", 0, 0.2569, 0.5], ["Nb", "4i", 0.3113, 0, 0.8488], ["O", "4i", 0.1157, 0, 0.7447], ["O", "4i", 0.3834, 0, 0.2315], ["O", "8j", 0.1182, 0.2521, 0.2545]], "relaxed_in": "r²SCAN", "starting_structure": "a calculated one from the Alexandria database"}, "values": {"net_doping_per_cm3": [1e+18, 1e+19, 1e+20, 1e+21], "seebeck_coefficient_microvolt_per_K": {"300 K": [-699, -501, -310, -151], "600 K": [-805, -607, -409, -218], "900 K": [-848, -650, -452, -255]}, "seebeck_coefficient_with_scattering_by_density_of_states_microvolt_per_K": {"300 K": [-591, -394, -201, -45], "600 K": [-718, -520, -323, -140], "900 K": [-783, -585, -387, -195]}, "seebeck_coefficient_by_axis_microvolt_per_K": {"best conducting": {"300 K": [-688, -490, -298, -139], "600 K": [-790, -591, -394, -202], "900 K": [-832, -633, -435, -238]}, "second": {"300 K": [-717, -519, -326, -154], "600 K": [-814, -616, -418, -226], "900 K": [-863, -665, -467, -271]}, "third": {"300 K": [-711, -513, -324, -181], "600 K": [-831, -633, -435, -243], "900 K": [-865, -666, -468, -270]}}, "conductivity_over_relaxation_time_1e18_per_ohm_m_s": {"300 K": [0.0064, 0.064, 0.61, 4.7], "600 K": [0.0036, 0.036, 0.36, 3.3], "900 K": [0.0026, 0.026, 0.26, 2.4]}, "conductivity_over_relaxation_time_by_axis_1e18_per_ohm_m_s": {"best conducting": {"300 K": [0.011, 0.11, 1.1, 7.8], "600 K": [0.0057, 0.057, 0.56, 5.0], "900 K": [0.0038, 0.038, 0.38, 3.5]}, "second": {"300 K": [0.0044, 0.044, 0.43, 3.7], "600 K": [0.0027, 0.027, 0.27, 2.5], "900 K": [0.0021, 0.021, 0.21, 2.0]}, "third": {"300 K": [0.0036, 0.036, 0.34, 2.7], "600 K": [0.0025, 0.025, 0.24, 2.3], "900 K": [0.0019, 0.019, 0.19, 1.9]}}, "fermi_level_above_the_conduction_band_bottom_eV": {"300 K": [-0.14, -0.08, -0.02, 0.05], "600 K": [-0.37, -0.25, -0.13, 0.0], "900 K": [-0.61, -0.43, -0.25, -0.07]}, "conductivity_mass_in_electron_masses": {"300 K": [4.4, 4.4, 4.6, 5.9], "600 K": [7.7, 7.7, 7.8, 8.7], "900 K": [11, 11, 11, 12]}, "seebeck_mass_in_electron_masses": {"300 K": [4.9, 4.9, 5.1, 6.2], "600 K": [5.6, 5.6, 5.6, 5.6], "900 K": [5.2, 5.2, 5.2, 5.1]}, "highest_power_factor_over_relaxation_time_1e10_W_per_m_K2_s": {"300 K": 11, "600 K": 15, "900 K": 16}, "doping_at_that_power_factor_per_cm3": {"300 K": 1e+21, "600 K": 1e+21, "900 K": 1e+21}, "seebeck_coefficient_at_that_power_factor_microvolt_per_K": {"300 K": -151, "600 K": -218, "900 K": -255}, "gap_of_these_bands_eV": 4.82}, "ground_state": {"method": "r²SCAN", "program": "dft", "energy_above_hull_meV_per_atom": 47, "magnetic_order": "none"}, "notes_on_the_results": {"notes": ["The bands have a gap of 4.82 eV, against a gap of 4.82 eV without spin–orbit coupling.", "Within 0.3 eV of their bottom, the conduction bands have minima at the zone-boundary point k = (0, 0, 0.5) (one valley), at a point near k = (1, 0.31, −0.5) (2 valleys, 0.06 eV higher), at a point near k = (0.69, 0, −0.54) (2 valleys, 0.19 eV higher), at a point near k = (0.01, 0.43, −0.5) (2 valleys, 0.21 eV higher) and further off at other points. Here k is in the reciprocal axes of the conventional cell. Valleys with a barrier of under 15 meV between them count as one.", "The highest power factor is sought among the dopings of 10¹⁷ to 10²¹ per cm³ that give the coefficient the carriers' own sign, and leave the Fermi level within 0.5 eV of the gap. At 300, 600 and 900 K it is still rising at one of those limits."]}, "run_times": {"this_property": ["r²SCAN+SOC single point with band energies, 2 runs (13 atoms, 64 k-points): 17 s (bands at 76 k-points) and 58 s (bands at 261 k-points) on 16 vCPUs (Intel Xeon).", "BoltzTraP2, band interpolation and Boltzmann transport (13 atoms, 13 bands, 297 irreducible k-points): 7 s on 4 vCPUs (AMD EPYC).", "BoltzTraP2, band interpolation and search for valleys (13 atoms, 13 bands, 297 irreducible k-points): 3 s on 4 vCPUs (AMD EPYC).", "Together these used 21 vCPU-minutes."]}}